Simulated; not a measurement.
{"formula": "Fe5Al", "space_group": "Cmmm", "property": "relaxed structure and formation energy", "method": {"name": "r²SCAN", "program": "dft", "known_error": "On magnetic metals in our tests, it missed measured formation enthalpies by 0.08 eV per atom and volumes by 2% on average. Its competing phases and elements may have used one too. Put on one zero, their energies agreed within 0.13 meV per atom in nine of ten, but about one magnetic run in fifty ended in another state."}, "notes": ["A learned potential took the relaxation's first steps, and DFT finished it. No distortion of lower symmetry was looked for, except any that an order of spins or orbitals brings, so the crystal may be unstable against one.", "The hull is built from a list of measured and predicted phases of these elements, in the same method. Most of those were relaxed by a learned potential and then loosely by DFT, which in a few left the potential's cell as it was.", "In our tests the cohesive energies of 22 transition metals missed by 0.4 eV per atom on average, and a compound carries its elements' errors in proportion.", "The states at the Fermi level are averaged over about 0.1 eV.", "A label such as Fe1 counts that element's sites, in the structure's order.", "The formation energy is relative to ferromagnetic bcc Fe and fcc Al.", "r²SCAN puts the magnetic metals Cr, Fe and Co too low in energy beside many of their compounds, so one that has been made can seem unstable, most of all where that element is among its competing phases. In our tests, the formation energies of CoSb, Co₂P, Zr₂Co, HfCo₂, FeGe, FeSi and Cr₃Si lay about 0.1 to 0.2 eV per atom above measured ones, but those of Pt's alloys with Cr or Fe (CrPt₃, FePt, FePt₃ and Fe₃Pt) lay about as far below.", "r²SCAN can give a metal moments that are too large, or that the real one lacks, and can choose the wrong order."], "values": {"formation_energy_eV_per_atom": -0.106, "energy_above_hull_meV_per_atom": 32, "cohesive_energy_eV_per_atom": 4.59, "band_gap_eV": 0.0, "states_at_fermi_level_per_eV_per_atom": 0.53, "unenhanced_sommerfeld_coefficient_mJ_per_K2_per_mol_of_atoms": 1.24, "density_g_per_cm3": 7.05, "volume_Å3_per_atom": 12.01, "magnetic_order": "ferromagnetic", "kind_of_order_is_decided_in_this_method": true, "net_moment_μB_per_formula_unit": 12.67, "dimensions_of_bonding": 3, "is_polar": false, "nearest_neighbours_Å": {"Fe–Fe": 2.46, "Fe–Al": 2.5}, "neighbours": {"Fe1": "8 Fe (4 at 2.46 and 4 at 2.87 Å) and 4 Al at 2.50 Å", "Fe2": "10 Fe at 2.49 to 2.87 Å and 2 Al at 2.55 Å", "Fe3": "10 Fe (8 at 2.46 to 2.51 and 2 at 2.90 Å) and 2 Al at 2.79 Å", "Al": "12 Fe (4 at 2.50, 4 at 2.55 and 4 at 2.79 Å)"}, "shortest_distances_of_other_pairs_Å": {"Al–Al": 3.0}, "lowest_mixture_of_other_formulas": [{"formula": "Fe13Al2", "space_group": "P-1", "share_of_atoms": 0.714, "formation_energy_eV_per_atom": -0.108, "structure_is_from": "our own calculations"}, {"formula": "Fe3Al", "space_group": "R-3m", "share_of_atoms": 0.286, "formation_energy_eV_per_atom": -0.188, "structure_is_from": "our own calculations"}], "energy_above_that_mixture_meV_per_atom": 24}, "structure": {"cell": {"a": 4.01, "b": 11.975, "c": 3.002}, "sites": [["Fe", "2a", 0, 0, 0], ["Fe", "4i", 0, 0.3283, 0], ["Fe", "4j", 0, 0.1626, 0.5], ["Al", "2c", 0.5, 0, 0.5]], "relaxed_in": "r²SCAN", "before_relaxation": {"source": "a calculated one from the Alexandria database", "space_group": "Cmmm", "cell": {"a": 3.989, "b": 11.967, "c": 2.972}, "sites": [["Fe", "2a", 0, 0, 0], ["Fe", "4i", 0, 0.3292, 0], ["Fe", "4j", 0, 0.164, 0.5], ["Al", "2c", 0.5, 0, 0.5]]}}, "notes_on_the_results": {"notes": ["The crystal lies 32 meV per atom above another structure of this formula, one built by analogy with a form of Fe₄GaAl, in space group C2/m. That structure has a formation energy of −0.138 eV per atom and 11.9 Å³ per atom, and is listed with 6 atoms in its primitive cell. On its own mesh of k-points, that structure's gap is zero in r²SCAN."]}, "run_times": {"relaxation_and_ground_state": ["The learned potential PET-OMat, first guess at the structure, which DFT may not use (6 atoms): 11 s on 4 vCPUs (AMD EPYC).", "r²SCAN single point, 12 runs (6 atoms): from 7 s (120 k-points, spin-polarised) to 29 s (1,188 k-points, spin-polarised) on 4 vCPUs (AMD EPYC), summing to 3.2 min.", "r²SCAN single point, 23 runs (spin-polarised): from 7 s (12 atoms, 320 k-points, light settings) to 23 s (12 atoms, 576 k-points) on 16 vCPUs (AMD EPYC), summing to 4.4 min.", "r²SCAN relaxation, 5 runs (spin-polarised): from 9 s (6 atoms, 560 k-points, 6 steps) to 38 s (24 atoms, 144 k-points, 7 steps) on 16 vCPUs (AMD EPYC), summing to 1.7 min.", "r²SCAN single point (6 atoms, 660 k-points, spin-polarised, light settings): 6.6 min on 4 vCPUs (AMD EPYC).", "r²SCAN relaxation, with its SCF unconverged (12 atoms, 252 k-points, spin-polarised, 1 step): 2.0 min on 16 vCPUs (AMD EPYC).", "r²SCAN relaxation (12 atoms, 252 k-points, spin-polarised, 18 steps): 15 min on 16 vCPUs (AMD EPYC).", "r²SCAN single point with band energies (6 atoms, 1,188 k-points, bands at 472 k-points, spin-polarised): 16 s on 16 vCPUs (AMD EPYC).", "Together these used 6.9 vCPU-hours."]}}